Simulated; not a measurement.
{"formula": "Fe12O13", "space_group": "P1", "property": "altermagnetism and spin splitting", "method": {"name": "r²SCAN+U (U = 2.5 eV on Fe)", "program": "dft", "known_error": "Its classing of a given order agreed with a second analysis for all 137 antiferromagnets in our tests, so it is as sure as the calculated order and structure."}, "notes": ["In the calculated order, spins are parallel out to 2.90 Å, and opposed in all of the Fe6–Fe8 pairs at 2.92 Å and in none of the Fe10–Fe7 pairs at 2.95 Å. An element's sites are numbered as they come in the structure. The real crystal's pattern can be another.", "The remaining notes are on the crystal's structure and ground state.", "In our tests on oxides, the gap in r²SCAN with a U missed measured ones by 0.5 eV on average, and was about as often too wide as too narrow.", "r²SCAN+U can choose the wrong magnetic order, or give one to a crystal that really has none.", "With a U, an order of the d orbitals can distort a crystal far more than it really does."], "caution": "The crystal's structure or ground state is in some doubt; see the notes after the results.", "structure": {"cell": {"a": 6.776, "b": 6.827, "c": 6.834, "alpha": 107.2, "beta": 107.36, "gamma": 107.53}, "sites": [["Fe", "1a", 0, 0, 0], ["Fe", "1a", 0.0563, 0.6989, 0.2252], ["Fe", "1a", 0.1455, 0.3839, 0.4502], ["Fe", "1a", 0.2279, 0.0791, 0.6751], ["Fe", "1a", 0.3179, 0.7745, 0.9189], ["Fe", "1a", 0.3955, 0.4783, 0.1472], ["Fe", "1a", 0.4749, 0.164, 0.3726], ["Fe", "1a", 0.5412, 0.8455, 0.5858], ["Fe", "1a", 0.6141, 0.5452, 0.8328], ["Fe", "1a", 0.6907, 0.2227, 0.0649], ["Fe", "1a", 0.847, 0.6369, 0.5278], ["Fe", "1a", 0.9263, 0.3083, 0.7537], ["O", "1a", 0.0454, 0.3387, 0.0867], ["O", "1a", 0.1361, 0.0648, 0.3274], ["O", "1a", 0.1979, 0.7221, 0.5755], ["O", "1a", 0.2834, 0.4331, 0.801], ["O", "1a", 0.343, 0.1141, 0.0407], ["O", "1a", 0.3943, 0.8178, 0.2581], ["O", "1a", 0.4953, 0.4923, 0.4793], ["O", "1a", 0.5582, 0.188, 0.6964], ["O", "1a", 0.6636, 0.9051, 0.9264], ["O", "1a", 0.725, 0.5464, 0.1689], ["O", "1a", 0.8016, 0.2975, 0.4363], ["O", "1a", 0.9145, 0.9682, 0.674], ["O", "1a", 0.9534, 0.671, 0.8847]], "relaxed_in": "r²SCAN+U (U = 2.5 eV on Fe)", "starting_structure": "a calculated one from the Materials Project"}, "values": {"is_altermagnet": false, "largest_spin_moment_within_a_sphere_μB": 3.92}, "ground_state": {"method": "r²SCAN+U", "program": "dft", "energy_above_hull_meV_per_atom": 31, "magnetic_order": "antiferromagnetic"}, "notes_on_the_results": {"notes": ["It isn't an altermagnet, since a translation takes one spin's atoms to the other's, which makes the two spins' bands the same at every k-point. None of the orders that were searched is one.", "The remaining notes are on the crystal's structure and ground state.", "The crystal's relaxation began in space group R-3 with 25 atoms in the primitive cell, and didn't keep that symmetry.", "The lowest calculated mixture of competing phases rests on the fitted energy of Fe, with which that metal's compounds are usually off by 0.1 eV for each of its atoms, and seldom by over 0.3. Alloys and other metal-rich compounds of Fe are left out in r²SCAN+U, and one of them might lower the mixture."]}}